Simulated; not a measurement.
{"formula": "Ba4Ga3Si20", "space_group": "Pm-3n", "property": "electric field gradients and quadrupole couplings", "method": {"name": "r²SCAN", "program": "dft", "known_error": "In our tests on 74 crystals, 83 quadrupole couplings of various elements lay typically 10% from the measured ones, and within 25% four times in five, though small ones can be far off."}, "notes": ["The gradients are for atoms at rest. Vzz is the tensor's principal value of largest size. A coupling is the size of eQVzz/h, for the isotope's tabulated quadrupole moment Q (Stone, IAEA, INDC(NDS)-0833, 2021). A site's number counts its element's sites in the structure's order."], "caution": "Some of these results are doubtful; see the notes after them.", "structure": {"cell": {"a": 10.428}, "sites": [["Ba", "2a", 0, 0, 0], ["Ba", "6c", 0.25, 0, 0.5], ["Ga", "6d", 0.25, 0.5, 0], ["Si", "16i", 0.1854, 0.1854, 0.1854], ["Si", "24k", 0, 0.1176, 0.3033]], "relaxed_in": "r²SCAN", "starting_structure": "a calculated one from the Materials Project"}, "values": {"sites": {"Ba1": {"Vzz_1e21_V_per_m2": 0.0}, "Ba2": {"Vzz_1e21_V_per_m2": -2.13, "asymmetry": 0.0, "isotope": "137Ba", "quadrupole_coupling_size_MHz": 12.2, "highest_NQR_line_MHz": 6.08}, "Ga": {"Vzz_1e21_V_per_m2": 0.98, "asymmetry": 0.0, "Vzz_axis": "along ⟨100⟩", "isotope": "69Ga", "quadrupole_coupling_size_MHz": 4.07, "highest_NQR_line_MHz": 2.04}, "Si1": {"Vzz_1e21_V_per_m2": -0.74, "asymmetry": 0.0}, "Si2": {"Vzz_1e21_V_per_m2": -1.5, "asymmetry": 0.88}}}, "ground_state": {"method": "r²SCAN", "program": "dft", "energy_above_hull_meV_per_atom": 8, "magnetic_order": "none"}, "notes_on_the_results": {"notes": ["Among the atoms of Ga, Vzz lies along 3 different directions.", "By Löwdin's projections, Ga's p orbital along the axis of Vzz holds 0.75 electrons, and the two across it 0.73 each on average. These counts move charge from anions to cations, so they compare only between sites with like neighbours, and to about 0.03 electron. In our tests an imbalance of under 0.2 electron followed the gradient poorly.", "At Ba2, Si1 and Si2, a coarser mesh of k-points may change the gradient by up to a quarter, or by 0.04 × 10²¹ V/m² where it is small.", "Where the asymmetry is near 1, Vzz's sign and axis say little."]}, "run_times": {"this_property": ["r²SCAN single point with electric field gradients, 2 runs (54 atoms): 8 s (54 k-points) and 36 s (5×5×5 k-mesh) on 16 vCPUs.", "r²SCAN single point (54 atoms, 5×5×5 k-mesh): 17 s on 16 vCPUs (AMD EPYC).", "Together these used 16 vCPU-minutes."]}}